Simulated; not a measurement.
{"formula": "CaFeGe2O6", "space_group": "C2/c", "property": "altermagnetism and spin splitting", "method": {"name": "r²SCAN+U (U = 2.5 eV on Fe)", "program": "dft", "known_error": "Its classing of a given order agreed with a second analysis for all 137 antiferromagnets in our tests, so it is as sure as the calculated order and structure."}, "notes": ["The remaining notes are on the crystal's structure and ground state.", "In our tests on oxides, the gap in r²SCAN with a U missed measured ones by 0.5 eV on average, and was about as often too wide as too narrow.", "r²SCAN+U can choose the wrong magnetic order, or give one to a crystal that really has none."], "values": {"is_altermagnet": false, "largest_spin_moment_within_a_sphere_μB": 3.48}, "measured": ["Measured: ordered moment 4.4 μB (for Fe, 4 K, neutron powder diffraction)."], "structure": {"cell": {"a": 10.187, "b": 9.055, "c": 5.433, "beta": 103.82}, "sites": [["Ca", "4e", 0, 0.1948, 0.25], ["Fe", "4e", 0, 0.588, 0.25], ["Ge", "8f", 0.2139, 0.0985, 0.7713], ["O", "8f", 0.1116, 0.4053, 0.142], ["O", "8f", 0.1324, 0.2581, 0.6521], ["O", "8f", 0.1427, 0.0332, 0.0232]], "relaxed_in": "r²SCAN+U (U = 2.5 eV on Fe)", "starting_structure": "a calculated one from the Materials Project"}, "ground_state": {"method": "r²SCAN+U", "program": "dft", "energy_above_hull_meV_per_atom": 6, "magnetic_order": "antiferromagnetic"}, "notes_on_the_results": {"notes": ["In the calculated order, spins are parallel out to 5.43 Å, and opposed in all of the Fe–Fe pairs at 5.94 Å and in all at 6.82 Å. The real crystal's pattern can be another.", "It isn't an altermagnet, since a translation takes one spin's atoms to the other's, which makes the two spins' bands the same at every k-point. None of the orders that were searched is one.", "The remaining notes are on the crystal's structure and ground state.", "The crystal's relaxation began in space group P-1 with 20 atoms in the primitive cell, and ended within 0.03 Å of the higher symmetry of space group C2/c."]}}